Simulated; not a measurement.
{"formula": "Rb2Sn4O7", "space_group": "P-1", "property": "Mössbauer parameters", "of": {"nucleus": "119Sn"}, "method": {"name": "r²SCAN", "program": "dft", "known_error": "In our tests its isomer shifts missed 27 measured ones by 0.12 mm/s on average, and its splittings were typically a quarter off, and too large for tin(II)."}, "notes": ["The parameters are for atoms at rest. Velocities are for the γ ray of 23.87 keV. The splitting has the sign of eQVzz, for the excited level's tabulated quadrupole moment Q of −132 mb (Stone, IAEA, INDC(NDS)-0833, 2021). A site's number counts its element's sites in the structure's order.", "The isomer shift is against CaSnO₃ or SnO₂, from the density at the nucleus by a straight line that is fitted to the measured shifts of 27 sites. How well it ranks similar crystals hasn't been tested.", "Spin–orbit coupling is left out, which can move the gradients at and beside Sn. In our tests it moved some heavy elements' by next to nothing, and Bi's in Bi₂Se₃ by over half.", "Where the asymmetry is near 1, the signs and Vzz's axis say little.", "The remaining notes are on the crystal's structure and ground state.", "The gap in r²SCAN is typically 20 to 30% too narrow, by our tests."], "values": {"sites": {"Sn1": {"isomer_shift_mm_per_s": 0.27, "quadrupole_splitting_mm_per_s": 0.55, "Vzz_1e21_V_per_m2": -5.85, "asymmetry": 0.95, "Vzz_axis": "at 38° to its shortest bond (to O)"}, "Sn2": {"isomer_shift_mm_per_s": 2.66, "quadrupole_splitting_mm_per_s": 2.19, "Vzz_1e21_V_per_m2": -26.0, "asymmetry": 0.35, "Vzz_axis": "at 38° to its shortest bond (to O)"}, "Sn3": {"isomer_shift_mm_per_s": 2.56, "quadrupole_splitting_mm_per_s": 2.26, "Vzz_1e21_V_per_m2": -27.2, "asymmetry": 0.15, "Vzz_axis": "at 43° to its shortest bond (to O)"}, "Sn4": {"isomer_shift_mm_per_s": 0.27, "quadrupole_splitting_mm_per_s": -0.56, "Vzz_1e21_V_per_m2": 6.16, "asymmetry": 0.78, "Vzz_axis": "at 54° to its shortest bond (to O)"}}, "mean_isomer_shift_mm_per_s": 1.44}, "structure": {"cell": {"a": 6.364, "b": 7.319, "c": 10.125, "alpha": 79.94, "beta": 80.96, "gamma": 90}, "sites": [["Rb", "2i", 0.076, 0.3392, 0.1947], ["Rb", "2i", 0.4234, 0.6609, 0.8046], ["Sn", "2i", 0.0939, 0.8574, 0.1183], ["Sn", "2i", 0.2401, 0.1194, 0.5401], ["Sn", "2i", 0.2676, 0.6856, 0.4301], ["Sn", "2i", 0.403, 0.1427, 0.8821], ["O", "2i", 0.046, 0.8482, 0.3243], ["O", "2i", 0.1492, 0.9418, 0.9039], ["O", "2i", 0.1532, 0.3205, 0.8861], ["O", "2i", 0.2296, 0.8356, 0.5835], ["O", "2i", 0.3441, 0.6795, 0.1227], ["O", "2i", 0.3514, 0.0582, 0.0952], ["O", "2i", 0.4579, 0.1522, 0.6759]], "relaxed_in": "r²SCAN", "starting_structure": "a guess, made by putting other elements into another crystal's structure, and relaxing or resizing it with learned potentials"}, "ground_state": {"method": "r²SCAN", "program": "dft", "energy_above_hull_meV_per_atom": 0, "magnetic_order": "none"}, "notes_on_the_results": {"notes": ["By Löwdin's projections, Sn2's valence shell holds 1.58 s and 1.58 p electrons, of which the p orbital along the axis of Vzz holds 0.73 electrons, and the two across it 0.43 each on average; Sn3's valence shell holds 1.57 s and 1.59 p electrons, of which the p orbital along the axis of Vzz holds 0.76 electrons, and the two across it 0.41 each on average; Sn4's valence shell holds 0.86 s and 1.50 p electrons, of which the p orbital along the axis of Vzz holds 0.50 electrons, and the two across it 0.50 each on average. These counts move charge from anions to cations, so they compare only between sites with like neighbours, and to about 0.03 electron. In our tests such counts followed large changes of a gradient, but not always those of about 10%. In a few test crystals an s electron was worth about +3.6 mm/s of shift, and a p electron −0.4."]}, "run_times": {"this_property": ["r²SCAN single point with electric field gradients (26 atoms, 90 k-points): 28 s on 16 vCPUs (Intel Xeon).", "r²SCAN single point (26 atoms, 90 k-points): 22 s on 16 vCPUs (Intel Xeon).", "Together these used 13 vCPU-minutes."]}}